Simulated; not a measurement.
{"formula": "Y3PdGa3", "space_group": "C2/m", "property": "Bader charges", "method": {"name": "r²SCAN, with Bader's analysis of the density", "program": "our DFT code", "known_error": "In our tests on over 100 crystals, our DFT code's and VASP's mean charges of an element differed by 0.01 e in the median, and by about 0.3 e at most, in perchlorates, where our DFT code's match a calculation with all the electrons."}, "notes": ["Sites are numbered by element in the order of the structure's list, and are given only where an element's atoms differ by 0.05 e or more.", "A Bader charge is not an oxidation state: in a salt it's usually smaller, and in an alloy it also counts how the atoms share the space.", "Our own script averages the atoms' charges, and gives any maximum of the density on a bond between two like atoms of a non-metal or metalloid to those atoms.", "Electrons between the atoms, as in an electride, count as an atom's unless the density has a maximum there."], "structure": {"cell": {"a": 10.683, "b": 4.329, "c": 14.279, "beta": 110.02}, "sites": [["Y", "4i", 0.0357, 0, 0.3822], ["Y", "4i", 0.1045, 0, 0.9246], ["Y", "4i", 0.2402, 0, 0.2314], ["Pd", "4i", 0.2528, 0, 0.6081], ["Ga", "4i", 0.3668, 0, 0.4595], ["Ga", "4i", 0.3912, 0, 0.9238], ["Ga", "4i", 0.4701, 0, 0.7702]], "relaxed_in": "r²SCAN", "starting_structure": "a calculated one from the Alexandria database"}, "values": {"mean_charges_e": {"Y": 1.63, "Pd": -1.37, "Ga": -1.17}, "charges_of_unlike_sites_e": {"Y1": 1.67, "Y2": 1.58, "Y3": 1.63, "Ga1": -0.47, "Ga2": -1.58, "Ga3": -1.46}, "mean_basin_volumes_Å3": {"Y": 17.2, "Pd": 25.0, "Ga": 26.2}}, "ground_state": {"method": "r²SCAN", "program": "our DFT code", "energy_above_hull_meV_per_atom": 16, "magnetic_order": "none"}, "run_times": {"this_property": ["Our DFT code, r²SCAN single point with Bader charges (14 atoms, 288 k-points): 24 s on 16 vCPUs (AMD EPYC)."]}}